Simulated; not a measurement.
{"formula": "Tl4PbTe3", "space_group": "I4/mcm", "property": "the band gap in LAK, TASK, mTASK or HLE17, semilocal stand-ins for a hybrid", "method": {"name": "a meta-GGA made for gaps, starting from the crystal as relaxed in r²SCAN+rVV10", "program": "VASP 6.6.1", "settings": {"functional": "TASK"}, "run_in": "TASK", "in_general": "Each meta-GGA is self-consistent on the ground state's structure and magnetic order, without spin–orbit coupling. Against measured gaps, our mean signed errors for s–p semiconductors and for insulators over 4.5 eV were: TASK +0.1 and −0.5 eV, mTASK +0.4 and +0.5, LAK −0.2 and −2.4, HLE17 −0.3 and −1.7, and r²SCAN −0.6 and −2.5. All were low for oxides with empty d shells, and TASK averaged −0.7 in oxides and fluorides. VASP gives the levels, and our own scripts find the band edges. Any check in GPAW calls Libxc through a wrapper of our own for LAK and HLE17, and makes some of its PAW files afresh.", "caveats": ["With Tl, Pb or Bi, TASK's gaps lay 0.9 eV over the measured ones on average in our 15 tests, partly for want of spin–orbit coupling."]}, "notes": ["With Tl, Pb or Bi, TASK's gaps lay 0.9 eV over the measured ones on average in our 15 tests, partly for want of spin–orbit coupling."], "structure": {"cell": {"a": 8.87, "c": 13.137}, "sites": [["Tl", "16l", 0.146, 0.646, 0.1605], ["Pb", "4c", 0, 0, 0], ["Te", "4a", 0, 0, 0.25], ["Te", "8h", 0.3356, 0.8356, 0]], "relaxed_in": "r²SCAN+rVV10", "starting_structure": "a measured one from the Crystallography Open Database"}, "values": {"band_gap_in_TASK_in_eV": 1.02, "excess_of_the_least_direct_gap_over_the_band_gap_in_TASK_in_eV": 0}, "notes_on_the_results": {"notes": ["Band gap in TASK, by VASP, on the structure that r²SCAN+rVV10 gave: 1.02 eV, direct, at Γ.", "Band gap in r²SCAN+rVV10 itself, by our DFT code in the ground state: 0.36 eV, direct, at Γ."]}, "run_times": {"this_calculation": ["VASP, TASK ground state and band-edge search (16 atoms, 75 k-points): 13 min on 16 vCPUs (AMD EPYC)."]}}